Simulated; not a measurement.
{"formula": "CdSnAs2", "space_group": "I-42d", "property": "sound speeds, the Debye temperature, and rough estimates of the thermal conductivity", "method": {"name": "Christoffel's equation for sound, starting from the crystal as relaxed in OFR2", "program": "VASP 6.6.1", "run_in": "OFR2", "by_quantity": ["Debye temperature, longitudinal speed of sound, transverse speed of sound: OFR2, from the elastic constants"], "in_general": "The elastic constants, from strained cells in the ground state's own method, give the speeds and the Debye temperature. Cahill's model gives the conductivity of a glass, and Slack's formula a rough one for the crystal, with no scattering calculated and the anharmonicity guessed from Poisson's ratio. In our test on 51 measured crystals, with r²SCAN's elastic constants, Slack's was typically off by a factor of 2.6, either way. The ground state's own program gives the stresses. Our own scripts fit the elastic constants to them, and apply the published formulas."}, "structure": {"cell": {"a": 6.105, "c": 11.962}, "sites": [["Cd", "4a", 0, 0, 0], ["Sn", "4b", 0, 0, 0.5], ["As", "8d", 0.2525, 0.25, 0.125]], "relaxed_in": "OFR2", "starting_structure": "a calculated one from the Materials Project"}, "values": {"longitudinal_sound_speed_of_a_polycrystal_in_km/s": 4.01, "shear_sound_speed_of_a_polycrystal_in_km/s": 2.09, "Debye_mean_of_the_sound_speeds_in_km/s": 2.32, "highest_sound_speed_in_any_direction_in_km/s": 4.27, "lowest_sound_speed_in_any_direction_in_km/s": 1.65, "acoustic_impedance_of_a_polycrystal_in_MRayl": 22.8, "Debye_temperature_from_the_elastic_constants_in_K": 227, "least_lattice_thermal_conductivity_at_300_K_by_Cahill's_model_in_W/(m_K)": 0.47, "lattice_thermal_conductivity_at_300_K_by_Slack's_formula_in_W/(m_K)": 2.5}, "notes_on_the_results": {"notes": ["Sound, from the elastic constants by VASP's OFR2: in a polycrystal 4.01 km/s lengthwise and 2.09 in shear, from a bulk modulus of 58.3 GPa, a shear modulus of 24.8 GPa and a density of 5.68 g/cm³. Its acoustic impedance is 22.8 MRayl.", "The three waves' speeds in km/s are 3.75, 2.44 and 2.43 along a; 3.71, 2.44 and 2.44 along c. Over all directions they range from 1.65 to 4.27.", "Debye temperature: 227 K, from a mean speed of 2.32 km/s, which is over the single crystal's directions and weights the slowest waves most.", "Cahill's model gives 0.47 W/(m K) at 300 K for the conductivity that its lattice would have as a glass, which is roughly the least that it could have.", "Slack's formula gives 2.5 W/(m K) at 300 K, for 8 atoms in the primitive cell and a Grüneisen parameter of 1.86, which is only guessed from Poisson's ratio, 0.31. No scattering of phonons was calculated."]}, "run_times": {"this_calculation": ["The learned potential PET-OMat, finite-difference Hessian to precondition DFT's relaxation, 4 runs (8 atoms): 10 to 11 s each on 4 vCPUs (AMD EPYC), summing to 41 s.", "VASP, OFR2 relaxation in a fixed cell for the elastic constants, 4 runs (8 atoms, 11×11×11 k-mesh): from 13 min (2 steps) to 58 min (3 steps) on 32 vCPUs (AMD EPYC), summing to 2.7 h.", "Together these used 85 vCPU-hours."]}}